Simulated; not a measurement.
{"formula": "ZrMoMn", "space_group": "Imma", "property": "magnetic moments under pressure", "method": {"name": "r²SCAN, from cells of slightly less and more volume with the shape and atoms relaxed, at 0 K", "program": "dft", "known_error": "In our tests of r²SCAN on three strongly magnetic metals, the net moment's fall with pressure was within 12% of the measured one in two of them, but three times too small in YFe₂, and in 29 crystals whose d ln m/d ln V was 1 or more, another meta-GGA found no magnetic order in half, and typically differed by a factor of two in the rest."}, "notes": ["r²SCAN can give V, Cr or Mn moments that are too large, or that the real metal lacks, and may then make it far too soft. In one test, on ten metals in which a third or more of the atoms were of those elements and had at least 1 μB, three bulk moduli were 24 to 43% below the measured ones, and the rest within 18%.", "The remaining notes are on the crystal's structure and ground state.", "r²SCAN can give a metal moments that are too large, or that the real one lacks, and can choose the wrong order."], "structure": {"cell": {"a": 5.122, "b": 5.32, "c": 7.461}, "sites": [["Zr", "4e", 0, 0.25, 0.6257], ["Mo", "4c", 0.25, 0.25, 0.25], ["Mn", "4a", 0, 0, 0]], "relaxed_in": "r²SCAN", "starting_structure": "a calculated one, made by putting other elements into a structure from the Materials Project or the Crystallography Open Database and relaxing it with the learned potential PET-OMat"}, "values": {"log_moment_slope_with_log_volume": 1.77, "hydrostatic_bulk_modulus_GPa": 148}, "ground_state": {"method": "r²SCAN", "program": "dft", "energy_above_hull_meV_per_atom": 41, "magnetic_order": "antiferromagnetic"}, "notes_on_the_results": {"notes": ["With 2% less and more volume (steps of 0.02 in ln V), and the shape and atoms relaxed, in the same magnetic order, the pressure changes by +3.10 and −2.80 GPa, which is a bulk modulus of 148 GPa. Each 1% of volume changes a by 0.23%, b by 0.37% and c by 0.40%.", "The integral of the spin density's size, which is 1.21 μB per atom, changes by −3.52% when squeezed and by +3.56% when stretched, so d ln m/d ln V is 1.77."]}, "run_times": {"this_property": ["r²SCAN relaxation in a fixed cell, 6 runs (12 atoms, 420 k-points, spin-polarised): from 15 s (1 step) to 40 s (2 steps) on 16 vCPUs, summing to 2.9 min."]}}